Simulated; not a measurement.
{"formula": "K3AuO", "space_group": "Pm-3m", "property": "spin–orbit splittings at the band edges", "method": {"name": "r²SCAN with spin–orbit coupling", "program": "dft", "known_error": "In our tests on 11 semiconductors with no atom heavier than tellurium, r²SCAN's split-off energies were typically 5% under the measured ones (in Carrier and Wei, arXiv:cond-mat/0403409), while its gaps are usually too narrow, and its spin splittings have had only one test against measurement (Sakano et al., arXiv:1205.3005)."}, "notes": ["The bands, and so the gap, were made self-consistent with spin–orbit coupling, with no atom moved.", "The crystal has an inversion, which with time reversal keeps every level twofold, so no band's spins are split."], "caution": "The crystal's structure or ground state is in some doubt; see the notes after the results.", "structure": {"cell": {"a": 5.177}, "sites": [["K", "3c", 0, 0.5, 0.5], ["Au", "1a", 0, 0, 0], ["O", "1b", 0.5, 0.5, 0.5]], "relaxed_in": "r²SCAN+rVV10", "starting_structure": "a measured one from the Crystallography Open Database"}, "values": {"r²SCAN_gap_without_the_coupling_eV": 0.69, "r²SCAN_gap_with_the_coupling_eV": 0.63, "valence_top_at": "Γ", "conduction_bottom_at": "X", "valence_split_off_energy_eV": 0.025, "valence_spin_splitting_meV": 0, "valence_spin_splitting_coefficient_α_eV_Å": 0, "conduction_spin_splitting_meV": 0, "conduction_spin_splitting_coefficient_α_eV_Å": 0}, "ground_state": {"method": "r²SCAN+rVV10", "program": "dft", "energy_above_hull_meV_per_atom": 31, "magnetic_order": "none"}, "notes_on_the_results": {"notes": ["Without the coupling, the valence edge at Γ is a threefold level. With it, the edge there is fourfold, counting spins, and a twofold level lies 25 meV lower, which is the split-off energy.", "Without the coupling, the conduction edge isn't a threefold level that lies clear of the other bands, so it gets no split-off energy.", "The remaining notes are on the crystal's structure and ground state.", "Learned potentials relaxed some other structures of this formula and put them higher, and DFT didn't calculate them, so one may still be lower.", "In our tests on compounds of Rh, Ir, Pd, Pt or Au with oxygen or a halogen, so narrow a gap in r²SCAN+rVV10 was typically 45 to 65% narrower than HSE06's, which may itself be too wide."]}, "run_times": {"this_property": ["r²SCAN single point, 2 runs (5 atoms): 5 s (5×5×5 k-mesh) and 6 s (7×7×7 k-mesh) on 4 vCPUs (AMD EPYC).", "r²SCAN single point with band energies, 2 runs (5 atoms, 256 k-points): 8 s (bands at 45 k-points) and 8 s (bands at 6 k-points) on 4 vCPUs (AMD EPYC).", "r²SCAN+SOC single point with band energies (5 atoms, 108 k-points, with a search for the band edges over many further k-points): 5 s on 16 vCPUs (AMD EPYC).", "Together these used 3.1 vCPU-minutes."]}}